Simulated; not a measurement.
{"series": "O adatoms on faces of Fe", "what_changes": "the face", "about": "These values are gathered from the members' own records, and the series may have further members that aren't given here. A pair of members is compared in the methods that have both. The methods disagree on it if two put it in opposite orders, each by more than any stated margin, and it's otherwise too close to tell if one is within that margin. Signs are counted likewise. A percentage is null where the mean size is within the margin. Agreement between methods doesn't show that they're right.", "quantities": [{"quantity": "adsorption energy, in eV", "methods_and_checks": ["Plane-wave PAW in the DFT code. Sites and paths were searched on a learned potential that was corrected to each member's first method, and were converged in every semilocal one, while any hybrid's values are single points. An adsorption energy is from the clean slab and the free atom, and is negative where the atom binds. Against 26 measured adsorption energies of metal atoms, nearly all on metals, r²SCAN+rVV10's median error is 26% (0.53 eV; always guessing the measured median gives 15%), and it binds too strongly in 21. That misses our mark of 10%."], "members": [{"member": "Fe(100)", "note": "Its own record lists a doubt.", "RPBE": -5.938, "r²SCAN+rVV10": -6.672}, {"member": "Fe(110)", "note": "Its own record lists a doubt.", "RPBE": -5.975, "r²SCAN+rVV10": -6.627}], "agreement": {"margin": 0.02, "r²SCAN+rVV10 against RPBE": {"on_each_member's_sign": {"agree": 2, "disagree": 0}, "on_each_pair's_order": {"agree": 0, "disagree": 1}, "mean_difference": -0.693, "mean_absolute_difference_as_percent_of_the_mean_size": 11.6, "mean_absolute_difference_in_changes_between_members_as_percent_of_their_mean_size": 221.6}}}]}